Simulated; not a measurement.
{"formula": "BaSr4Co2N4", "space_group": "P4/ncc", "property": "relaxed structure and formation energy", "method": {"name": "r²SCAN", "program": "dft", "known_error": "On compounds other than oxides and halides in our tests, it missed measured formation enthalpies by 0.06 eV per atom and volumes by 1.6% on average. Its competing phases and elements may have used any of our builds. Put on one zero, their energies agreed within 0.13 meV per atom in nine of ten, but about one magnetic run in fifty ended in another state."}, "notes": ["A learned potential took the relaxation's first steps, and DFT finished it. No distortion of lower symmetry was looked for, except any that an order of spins or orbitals brings, so the crystal may be unstable against one.", "The hull is built from a list of measured and predicted phases of these elements, in the same method. Most of those were relaxed by a learned potential and then loosely by DFT, which in a few left the potential's cell as it was.", "In our tests the cohesive energies of 22 transition metals missed by 0.4 eV per atom on average, and a compound carries its elements' errors in proportion.", "Our list of phases has no other structure of this formula, so none was compared.", "r²SCAN can choose the wrong magnetic order, or give one to a crystal that really has none."], "caution": "Some of these results are doubtful; see the notes after them.", "structure": {"origin_choice": 2, "cell": {"a": 8.799, "c": 12.404}, "sites": [["Ba", "4c", 0.25, 0.25, 0.1573], ["Sr", "16g", 0.0802, 0.6314, 0.0984], ["Co", "8f", 0.0919, 0.9081, 0.25], ["N", "16g", 0.0576, 0.6354, 0.8887]], "relaxed_in": "r²SCAN", "before_relaxation": {"source": "a guess, made by putting other elements into another crystal's structure, and relaxing or resizing it with learned potentials", "space_group": "P4/ncc", "origin_choice": 2, "cell": {"a": 8.804, "c": 12.474}, "sites": [["Ba", "4c", 0.25, 0.25, 0.1617], ["Sr", "16g", 0.0787, 0.6319, 0.0989], ["Co", "8f", 0.0924, 0.9076, 0.25], ["N", "16g", 0.0604, 0.6365, 0.8876]]}}, "values": {"formation_energy_eV_per_atom": -0.674, "energy_above_hull_meV_per_atom": 0, "cohesive_energy_eV_per_atom": 4.11, "band_gap_eV": 0.46, "gap_is_direct": false, "least_direct_gap_eV": 0.47, "density_g_per_cm3": 4.58, "volume_Å3_per_atom": 21.83, "magnetic_order": "antiferromagnetic", "kind_of_order_is_decided_in_this_method": true, "net_moment_μB_per_formula_unit": 0.0, "dimensions_of_bonding": 3, "is_polar": false, "nearest_neighbours_Å": {"Co–N": 1.79, "Sr–N": 2.59, "Ba–N": 2.94}, "neighbours": {"Ba": "4 N at 2.94 Å [BaN₄, all to one side, with angles of 88 and 158°]", "Sr": "4 N at 2.59 to 2.78 Å [SrN₄, with angles of 92 to 161°]", "Co": "2 N at 1.79 Å (176° apart)", "N": "1 Co at 1.79 Å, 4 Sr at 2.59 to 2.78 Å and 1 Ba at 2.94 Å"}, "shortest_distances_of_other_pairs_Å": {"Sr–Co": 3.08, "Ba–Co": 3.51, "Sr–Sr": 3.55, "Ba–Sr": 3.75, "Co–Co": 3.94}, "lowest_mixture_of_other_formulas": [{"formula": "Sr5Co2N4", "space_group": "P4/ncc", "share_of_atoms": 0.688, "formation_energy_eV_per_atom": -0.678, "structure_is_from": "the Materials Project"}, {"formula": "Sr3Co2N3", "space_group": "I4/mmm", "share_of_atoms": 0.136, "formation_energy_eV_per_atom": -0.659, "structure_is_from": "our own calculations"}, {"formula": "Ba12N7", "space_group": "P2/m", "share_of_atoms": 0.108, "formation_energy_eV_per_atom": -0.624, "structure_is_from": "our own calculations"}, {"formula": "BaCoN", "space_group": "Pnma", "share_of_atoms": 0.068, "formation_energy_eV_per_atom": -0.553, "structure_is_from": "the Materials Project"}], "energy_above_that_mixture_meV_per_atom": -13}, "notes_on_the_results": {"notes": ["Through its 4 N, Ba shares edges with 4 Sr, and corners with 8 Sr. Through its 4 N, Sr shares edges with 1 Ba and 4 Sr, and corners with 2 Ba and 4 Sr (Sr–N–Sr 107 to 165°). That count leaves out Co.", "The formation energy is relative to bcc Ba, fcc Sr (ferromagnetic in r²SCAN, unlike the real metal; the moments lower that metal by about 8 meV per Sr atom), ferromagnetic fcc Co (lower in r²SCAN than its usual form) and N₂ molecules.", "The relaxed crystal is itself among the listed phases, one built by analogy with a form of BaCa₄Co₂N₄.", "The band gap is indirect, from Z to a point near k = (0, 0, 0.17). At their nearest, the two edges' k-points lie 0.17 Å⁻¹ apart. The least direct gap lies at a point near k = (0, 0, 0.22). Here k is in the reciprocal axes of the conventional cell.", "Without a U, the gap in r²SCAN of a compound with moments on an open d shell can be several times too narrow."]}, "run_times": {"relaxation_and_ground_state": ["The learned potential PET-OMat, first guess at the structure, which DFT may not use (44 atoms): 16 s on 4 vCPUs (AMD EPYC).", "r²SCAN single point, 40 runs: from 10 s (44 atoms, 18 k-points, spin-polarised) to 2.0 min (88 atoms, 16 k-points, spin-polarised, light settings) on 16 vCPUs, summing to 40 min.", "r²SCAN relaxation (44 atoms, 36 k-points, spin-polarised, 5 steps): 50 s on 16 vCPUs (Intel Xeon).", "r²SCAN single point with band energies, 3 runs (44 atoms, 36 k-points, spin-polarised): from 52 s (bands at 33 k-points) to 87 s (bands at 18 k-points) on 16 vCPUs, summing to 3.5 min.", "Together these used 12 vCPU-hours."]}}